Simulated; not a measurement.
{"formula": "K2AgNbS4", "space_group": "Fddd", "property": "band gap", "method": {"name": "HSE06, without phonons or spin–orbit coupling, but for the values that name the coupling", "program": "dft", "known_error": "In our tests on nine compounds of Cu with an early transition metal, HSE06 was usually too wide, by 0.3 eV on average, and in two such oxides of Ag it was within 0.25."}, "notes": ["HSE06's band edges were sought on its k-mesh, at points where the ground state's bands lie at or near their edges, and where its own levels pointed to a narrower gap. So a place that symmetry doesn't fix is usually taken from those bands, and is only rough.", "Coordinates of k are in the reciprocal axes of the conventional cell.", "The remaining notes are on the crystal's structure and ground state.", "A crystal with this formula and space group has been made, but this one began from another, predicted structure, and needn't have the same arrangement of atoms."], "values": {"band_gap_eV": 2.51, "gap_type": "indirect", "valence_top_at": "near k = (0.55, 0, 0)", "conduction_bottom_at": "Γ", "least_direct_gap_eV": 2.69, "least_direct_gap_at": "near k = (0.53, 0, 0)", "band_gap_with_spin_orbit_eV": 2.51}, "structure": {"origin_choice": 2, "cell": {"a": 5.804, "b": 13.043, "c": 23.17}, "sites": [["K", "16g", 0.125, 0.125, 0.3035], ["Ag", "8a", 0.125, 0.125, 0.125], ["Nb", "8b", 0.125, 0.125, 0.625], ["S", "32h", 0.0962, 0.2694, 0.8181]], "relaxed_in": "r²SCAN+rVV10", "starting_structure": "a calculated one from the Alexandria database"}, "ground_state": {"method": "r²SCAN+rVV10", "program": "dft", "energy_above_hull_meV_per_atom": 37, "band_gap_eV": 1.9, "magnetic_order": "none"}, "notes_on_the_results": {"notes": ["Spin–orbit coupling doesn't change the gap in r²SCAN on this structure, and so is taken not to change HSE06's.", "The remaining notes are on the crystal's structure and ground state.", "The crystal lies 37 meV per atom above another structure of this formula, one from the Materials Project in space group Fddd too but with its atoms arranged differently."]}, "run_times": {"this_property": ["HSE06 single point with band energies (16 atoms, 30 k-points, bands at 6 k-points): 15 s on 16 vCPUs (AMD EPYC).", "r²SCAN single point, 2 runs (16 atoms): 9 s (20 k-points) and 29 s (120 k-points) on 4 vCPUs (Intel Xeon).", "r²SCAN single point with band energies (16 atoms, 20 k-points, bands at 42 k-points): 12 s on 16 vCPUs (Intel Xeon).", "r²SCAN single point with band energies, 2 runs (16 atoms, 20 k-points): 26 s (bands at 15 k-points) and 29 s (bands at 23 k-points) on 4 vCPUs (Intel Xeon).", "r²SCAN+SOC single point with band energies (16 atoms, 20 k-points, with a search for the band edges over many further k-points): 64 s on 16 vCPUs (Intel Xeon).", "Together these used 30 vCPU-minutes.", "Of these, the runs added for a study of the band edges with spin–orbit coupling (methods run: r²SCAN, r²SCAN+SOC) used 26 vCPU-minutes.", "A calculation may also rest on runs that weren't added for it."]}}